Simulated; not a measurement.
{"material": "amorphous SiO₂/largely crystalline HfO₂ with an oxide layer of 75% Ta and 25% Ba", "family": "dipole layers between amorphous silica and largely crystalline hafnia", "design": {"dopant": "Ta", "codopant": "Ba", "share": 25}, "added_cations_1e14_per_cm2": {"Ba": 1.81, "Ta": 5.44}, "method": "Learned potentials made this structure. NEP89 quenched the two films, and PET-MAD relaxed them, and then, with every mass set to 25 u, melted the middle of the stack at 5000 K, held it at 3200 K for 4.5 ps, cooled it to 1400 K in 9 ps and then to 100 K, and relaxed it. r²SCAN at 500 eV (PAW, Γ point, dipole correction) then relaxed it for up to 12 steps, towards 0.12 eV/Å. Atoms tagged 0 stayed where the potentials put them, and those tagged 2 moved as one body. The undoped stacks' and crystalline oxides' values were calculated beforehand in the DFT code, with the same PAW files. A threshold shift is the vacuum step of a blank, which is the same stack with a layer of HfO₂, less this stack's.", "check_against_measurements": "This method missed its check: for six elements, differences between mean shifts were 0.32 V off, where 0.25 was allowed and predicting no change gives 0.44. That supports a large change's direction, and not its size. The other quantities are unchecked. No measured shift was compared for Ba.", "limits": "There is no silicon channel, gate metal or fixed charge, and the layer was put at the interface by hand. The potentials have no explicit long-range electrostatics. PET-MAD's energies favour large dipoles more than r²SCAN's do, so it probably exaggerates differences between layers. The slab's free faces can set its gap. The melt's height is fixed by an assumed volume for each oxide, which the added thickness mostly repeats.", "note": "This is one small glass. Its step scatters from glass to glass by 0.6 to 1.2 V, depending on the layer, so only the mean of many is a prediction. A state's shares are as the DFT code divides it among the atoms, and another division would give other shares.", "zero_of_the_shifts": "The blank only adds HfO₂ to HfO₂, which should shift nothing, yet its vacuum step lies 0.26 ± 0.05 V from that of the stack with no layer, for an unknown cause. So the zero of these shifts is unsure by about that much, and those from the blank were mostly more negative than the measured ones.", "threshold_shift_of_all_cells_V": {"mean": -0.51, "standard_error": 0.082, "cells": 127, "mean_from_the_stack_with_no_layer": -0.246}, "r2SCAN": {"vacuum_step_hafnia_less_silica_eV": -0.169, "slab_gap_eV": 3.245, "highest_filled_state_shares": {"Si": 0.0, "O": 0.94, "Hf": 0.06, "Ta": 0.0, "Ba": 0.0}, "lowest_empty_state_shares": {"Si": 0.01, "O": 0.36, "Hf": 0.02, "Ta": 0.6, "Ba": 0.01}, "threshold_shift_V": -0.991, "largest_force_left_eV_per_angstrom": 0.046, "dopants": {"Ba": {"effective_coordination_number": 5.48, "oxygen_bond_angstrom": 2.705, "share_of_its_oxygens_on_Si": 0.08, "share_of_its_oxygens_on_Hf": 0.92}, "Ta": {"effective_coordination_number": 4.92, "oxygen_bond_angstrom": 1.929, "share_of_its_oxygens_on_Si": 0.16, "share_of_its_oxygens_on_Hf": 0.64}}, "Si_O_Si_bridges": 45, "oxygens_on_one_Si": 6, "O_O_bonds": 0}, "structure_from_the_learned_potentials": {"cell_angstrom": [10.5, 10.5, 30.0], "elements": "Si Si O O Si O Si O Si Si O O O O O O Si O O Si O O Si O O O O O Si O O O O Si O O Si Si O O Si O Si Si O O Si Si O O O O O O Si O O O O O O O Si O O Si O Si Si O O Si O O O O O O Hf O Hf O O O Hf O O O O O O O Hf O O Hf O O O Hf O Hf Hf Hf Hf O Hf O Hf Hf O Hf O O O O O Hf O O Hf Hf O O Hf Hf O O O O O O O O O Hf Hf O O O Hf O Hf Hf O Ta O Ta Ta O O O O O O Ta O Ta O Ba O O O Ta O O O O Ba", "tags": "0101000011100001110111100100111111100110000111000101011000111001111011102221111221112111112212221111212212212112212121122121211112111222112111121111111111111111111111111", "positions_angstrom": [[4.026, 0.804, 6.113], [9.147, 4.291, 10.621], [7.85, 9.579, 5.267], [6.727, 7.453, 9.863], [6.425, 9.243, 6.024], [7.815, 1.216, 8.48], [9.622, 6.257, 5.942], [5.628, 2.714, 8.76], [3.544, 8.669, 9.71], [2.722, 2.496, 10.763], [1.239, 5.797, 11.74], [0.784, 2.546, 5.422], [5.471, 4.987, 5.473], [0.204, 5.222, 5.242], [9.85, 6.064, 7.561], [4.434, 7.667, 8.725], [7.005, 2.156, 9.555], [10.459, 0.189, 14.563], [6.724, 6.075, 7.534], [5.789, 6.677, 8.818], [10.381, 4.287, 9.587], [3.515, 3.718, 10.097], [0.881, 4.371, 12.442], [9.876, 7.841, 5.595], [8.093, 5.905, 5.432], [2.284, 9.568, 9.15], [2.8, 4.302, 5.361], [1.184, 4.244, 7.434], [7.485, 6.808, 11.137], [6.687, 1.428, 10.995], [1.501, 6.292, 9.138], [1.971, 1.712, 9.554], [7.301, 2.941, 16.47], [4.683, 4.013, 9.043], [5.42, 5.313, 9.625], [3.598, 0.368, 7.646], [8.024, 10.09, 8.39], [1.333, 6.952, 10.603], [4.528, 9.688, 10.507], [4.524, 2.376, 5.957], [1.084, 0.961, 5.725], [5.212, 10.276, 5.64], [9.383, 9.387, 5.836], [9.385, 8.914, 11.01], [9.805, 4.017, 12.112], [3.77, 1.527, 11.488], [1.238, 4.073, 5.823], [2.177, 0.593, 8.435], [4.113, 4.438, 7.614], [5.501, 0.187, 12.879], [6.049, 7.687, 5.626], [2.763, 7.711, 10.876], [2.629, 0.649, 5.244], [8.528, 9.617, 9.835], [6.716, 1.241, 12.62], [6.734, 9.429, 7.627], [9.28, 9.691, 7.442], [1.032, 0.646, 7.313], [8.011, 3.31, 10.066], [1.718, 3.125, 11.841], [0.102, 7.973, 10.518], [10.432, 10.447, 5.144], [4.257, 4.004, 6.056], [7.644, 9.969, 16.684], [8.553, 5.762, 10.558], [9.272, 10.161, 13.546], [9.928, 10.004, 12.057], [0.467, 5.274, 8.454], [4.212, 0.015, 11.878], [8.308, 8.01, 11.788], [2.975, 9.856, 12.663], [6.55, 6.152, 5.94], [5.367, 9.802, 24.045], [7.833, 8.383, 22.702], [2.817, 9.926, 24.158], [3.337, 1.283, 18.515], [2.336, 6.12, 16.524], [0.081, 1.18, 22.136], [7.509, 3.023, 18.752], [10.34, 9.954, 24.201], [9.669, 1.379, 23.848], [3.87, 6.53, 19.965], [0.066, 8.28, 22.113], [1.287, 4.472, 14.027], [9.436, 4.717, 23.715], [4.844, 8.005, 12.672], [8.102, 0.798, 13.31], [9.124, 6.499, 20.245], [1.162, 6.489, 20.4], [0.114, 4.777, 22.112], [2.928, 6.584, 24.086], [7.857, 4.531, 22.531], [4.961, 1.302, 20.054], [0.432, 3.042, 23.994], [8.302, 6.409, 24.176], [6.588, 9.988, 22.475], [5.279, 8.324, 21.98], [3.132, 8.681, 15.06], [5.261, 4.963, 22.088], [1.058, 9.135, 15.368], [5.396, 1.327, 22.239], [7.643, 6.4, 18.688], [4.072, 8.266, 23.596], [1.762, 3.038, 22.469], [8.341, 8.206, 16.076], [2.584, 8.293, 22.182], [1.473, 9.989, 22.552], [1.181, 8.238, 18.606], [4.124, 1.079, 23.849], [10.178, 1.336, 19.995], [6.44, 6.547, 20.484], [9.494, 8.058, 23.753], [0.242, 6.469, 24.057], [3.715, 2.99, 20.302], [2.662, 4.831, 22.241], [8.762, 1.344, 18.43], [5.649, 1.77, 24.856], [4.991, 4.721, 20.031], [9.162, 10.032, 20.214], [8.519, 2.989, 24.557], [6.798, 6.358, 22.658], [10.17, 4.725, 20.049], [7.907, 0.899, 23.127], [9.052, 2.969, 20.35], [4.191, 4.966, 23.75], [2.333, 6.415, 18.644], [6.305, 8.365, 18.465], [1.873, 10.207, 16.897], [8.821, 8.271, 18.433], [3.348, 3.043, 23.919], [3.585, 8.43, 18.239], [7.754, 6.488, 16.748], [1.076, 4.692, 18.602], [5.42, 6.795, 24.032], [2.602, 1.175, 22.327], [1.555, 6.493, 22.487], [7.656, 10.062, 18.72], [6.287, 7.944, 15.04], [5.88, 4.322, 24.536], [6.43, 10.13, 20.471], [5.011, 8.224, 19.934], [4.364, 3.74, 15.464], [10.196, 8.233, 19.955], [6.709, 2.836, 23.617], [8.699, 8.838, 14.188], [2.403, 9.88, 18.712], [3.797, 6.156, 14.108], [2.344, 3.026, 18.801], [2.622, 4.682, 15.452], [2.001, 3.346, 16.55], [3.89, 9.99, 20.123], [6.276, 4.787, 18.5], [6.34, 2.574, 13.502], [6.158, 1.168, 18.441], [1.226, 10.132, 20.306], [6.186, 3.532, 15.131], [10.33, 8.015, 16.222], [2.981, 8.036, 13.35], [1.148, 7.972, 13.577], [10.071, 2.183, 16.239], [6.622, 6.102, 12.282], [8.8, 4.63, 18.512], [3.528, 4.568, 18.444], [5.663, 6.754, 13.815], [6.625, 5.209, 14.689], [0.836, 1.762, 18.396], [1.19, 2.994, 20.466], [6.254, 2.987, 20.304], [5.071, 9.933, 16.31]]}, "structure_after_r2SCAN": {"cell_angstrom": [10.5, 10.5, 30.0], "elements": "Si Si O O Si O Si O Si Si O O O O O O Si O O Si O O Si O O O O O Si O O O O Si O O Si Si O O Si O Si Si O O Si Si O O O O O O Si O O O O O O O Si O O Si O Si Si O O Si O O O O O O Hf O Hf O O O Hf O O O O O O O Hf O O Hf O O O Hf O Hf Hf Hf Hf O Hf O Hf Hf O Hf O O O O O Hf O O Hf Hf O O Hf Hf O O O O O O O O O Hf Hf O O O Hf O Hf Hf O Ta O Ta Ta O O O O O O Ta O Ta O Ba O O O Ta O O O O Ba", "tags": "0101000011100001110111100100111111100110000111000101011000111001111011102221111221112111112212221111212212212112212121122121211112111222112111121111111111111111111111111", "positions_angstrom": [[4.026, 0.804, 6.113], [9.106, 4.305, 10.589], [7.85, 9.579, 5.267], [6.718, 7.47, 9.869], [6.425, 9.243, 6.024], [7.815, 1.216, 8.48], [9.622, 6.257, 5.942], [5.628, 2.714, 8.76], [3.514, 8.663, 9.702], [2.706, 2.501, 10.771], [1.163, 5.835, 11.712], [0.784, 2.546, 5.422], [5.471, 4.987, 5.473], [0.204, 5.222, 5.242], [9.85, 6.064, 7.561], [4.426, 7.664, 8.725], [6.99, 2.16, 9.537], [10.308, 0.388, 14.489], [6.724, 6.075, 7.534], [5.788, 6.683, 8.828], [10.359, 4.303, 9.578], [3.52, 3.706, 10.094], [0.807, 4.396, 12.396], [9.876, 7.841, 5.595], [8.093, 5.905, 5.432], [2.265, 9.56, 9.116], [2.8, 4.302, 5.361], [1.184, 4.244, 7.434], [7.465, 6.836, 11.16], [6.604, 1.474, 10.963], [1.467, 6.322, 9.125], [1.966, 1.71, 9.553], [6.851, 2.974, 16.446], [4.685, 4.01, 9.045], [5.422, 5.312, 9.622], [3.598, 0.368, 7.646], [8.024, 10.09, 8.39], [1.279, 6.994, 10.583], [4.47, 9.697, 10.502], [4.524, 2.376, 5.957], [1.084, 0.961, 5.725], [5.212, 10.276, 5.64], [9.383, 9.387, 5.836], [9.346, 8.955, 11.029], [9.747, 4.008, 12.069], [3.721, 1.519, 11.518], [1.238, 4.073, 5.823], [2.177, 0.593, 8.435], [4.113, 4.438, 7.614], [5.469, 0.156, 12.839], [6.049, 7.687, 5.626], [2.711, 7.725, 10.845], [2.629, 0.649, 5.244], [8.474, 9.597, 9.832], [6.563, 1.332, 12.585], [6.734, 9.429, 7.627], [9.28, 9.691, 7.442], [1.032, 0.646, 7.313], [7.989, 3.325, 10.014], [1.691, 3.175, 11.815], [0.086, 8.058, 10.512], [10.432, 10.447, 5.144], [4.257, 4.004, 6.056], [7.178, 10.088, 16.644], [8.507, 5.773, 10.56], [9.112, 10.38, 13.49], [9.784, 10.136, 12.02], [0.467, 5.274, 8.454], [4.14, -0.014, 11.893], [8.328, 8.004, 11.82], [2.888, 9.88, 12.687], [6.55, 6.152, 5.94], [4.664, 9.899, 24.001], [7.13, 8.48, 22.658], [2.114, 10.022, 24.114], [2.798, 1.404, 18.499], [1.912, 6.212, 16.48], [-0.61, 1.297, 22.091], [6.959, 3.12, 18.72], [9.637, 10.05, 24.157], [8.966, 1.476, 23.804], [3.257, 6.623, 19.922], [-0.634, 8.357, 22.062], [1.116, 4.52, 13.988], [8.733, 4.813, 23.671], [4.624, 8.011, 12.615], [8.005, 1.074, 13.26], [8.509, 6.621, 20.125], [0.523, 6.583, 20.33], [-0.591, 4.889, 22.053], [2.226, 6.68, 24.042], [7.154, 4.628, 22.487], [4.362, 1.408, 19.995], [-0.271, 3.139, 23.951], [7.599, 6.506, 24.132], [5.886, 10.084, 22.431], [4.584, 8.414, 21.932], [2.817, 8.707, 15.077], [4.576, 5.051, 22.038], [0.75, 9.222, 15.269], [4.694, 1.424, 22.195], [7.079, 6.508, 18.582], [3.369, 8.362, 23.552], [1.059, 3.135, 22.425], [8.007, 8.37, 16.052], [1.882, 8.389, 22.138], [0.77, 10.086, 22.508], [0.652, 8.352, 18.577], [3.421, 1.176, 23.805], [9.59, 1.428, 19.946], [5.808, 6.636, 20.426], [8.791, 8.155, 23.709], [-0.461, 6.565, 24.013], [3.097, 3.11, 20.291], [1.959, 4.927, 22.197], [8.206, 1.433, 18.393], [4.946, 1.866, 24.813], [4.418, 4.836, 19.969], [8.551, 10.127, 20.194], [7.816, 3.085, 24.513], [6.095, 6.454, 22.614], [9.579, 4.842, 19.972], [7.205, 0.996, 23.083], [8.444, 3.075, 20.284], [3.488, 5.063, 23.706], [1.762, 6.519, 18.592], [5.781, 8.429, 18.409], [1.49, 10.29, 16.824], [8.333, 8.436, 18.323], [2.645, 3.14, 23.876], [3.06, 8.522, 18.207], [7.398, 6.627, 16.672], [0.527, 4.79, 18.541], [4.717, 6.892, 23.989], [1.899, 1.271, 22.284], [0.852, 6.59, 22.444], [7.101, 10.163, 18.693], [6.055, 8.06, 14.945], [5.177, 4.418, 24.493], [5.798, 10.202, 20.412], [4.438, 8.306, 19.875], [3.989, 3.752, 15.463], [9.624, 8.345, 19.894], [6.006, 2.933, 23.573], [8.465, 9.117, 14.18], [1.857, 9.976, 18.679], [3.583, 6.25, 14.116], [1.778, 3.129, 18.793], [2.282, 4.712, 15.52], [1.54, 3.402, 16.555], [3.28, 10.082, 20.089], [5.731, 4.906, 18.429], [6.013, 2.624, 13.429], [5.596, 1.24, 18.392], [0.604, 10.233, 20.256], [5.799, 3.554, 15.073], [10.005, 8.151, 16.158], [2.769, 8.037, 13.375], [0.922, 8.08, 13.455], [9.579, 2.263, 16.217], [6.553, 6.184, 12.293], [8.248, 4.713, 18.425], [2.995, 4.654, 18.381], [5.479, 6.814, 13.77], [6.302, 5.222, 14.676], [0.303, 1.808, 18.363], [0.558, 3.106, 20.407], [5.638, 3.083, 20.229], [4.637, 10.031, 16.302]]}, "run_times": ["melt and quench of 2 cells with the learned potential PET-MAD, 64 runs (169 atoms): 2,035 to 5,130 s each on 4 vCPUs (AMD EPYC, Intel Xeon).", "r²SCAN relaxation, 128 runs (169 atoms): 124 to 1,449 s each on 16 vCPUs (AMD EPYC, Intel Xeon).", "HSE06 single point, 4 runs (169 atoms): 440 to 736 s each on 16 vCPUs (AMD EPYC, Intel Xeon)."]}